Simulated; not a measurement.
{"title": "Diffusion of Sc through Hf, by vacancies", "series": ["Guests in Hf, on the host's site", "Sc in elemental metals, on the host's site"], "method": "Plane-wave PAW DFT in our DFT code, in a neutral periodic cell of the ideal crystal, of fixed size, at 0 K, with no zero-point energy or spin–orbit coupling. The learned potential PET-MAD-S 1.6 proposed starting structures, and gives none of the values. r²SCAN relaxed them with quicker settings: a 2×2×2 k-mesh, a smearing of 0.2 eV, coarser grids, larger cores for a host's late metals, and plane waves that fade out around 390 eV. r²SCAN's energies are single points at those structures, on a 5×5×5 mesh (interpolated from a coarser one) with that cutoff at 390 eV and a search for lower electronic and magnetic states, and are extrapolated from a smearing of 0.1 eV to none. PBEsol, RPBE and optB86b-vdW gave single points on the coarse mesh, with spin only where r²SCAN has moments and with those structures stretched to each one's own lattice, and take r²SCAN's correction for the mesh.", "search": "The potential found 8 forms and tried 35 paths between them. r²SCAN then made 9 relaxations, screened the saddles that could matter by single points, and made 15 climbing-image elastic bands, from bent starts. No saddle's vibrations were calculated. The search allows one vacancy, within 5.7 Å of the guest, and at most one host atom on a wrong site, so it leaves out clusters of vacancies. This is diffusion through the perfect lattice, while in a real film grain boundaries are often much faster.", "definitions": "The migration barrier is the highest saddle of the lowest path found on which the guest can travel without end, over the defect's lowest form. The pair has to travel as a whole, so the vacancy must also get round the guest, or leave it and come back. A binding energy is positive where the two attract. The activation energies are the highest saddle over the lone guest on its site, with and without the cost of making the vacancy, and hold at low temperature while few guests are paired. But where a vacancy costs less than the binding energy, most guests on these sites are paired in equilibrium, so the one with equilibrium vacancies counts from the pair, and equals the migration barrier. Clusters aren't allowed for. A guest that prefers another sort of site has to pay that difference too. A removed host atom joins the host. A relaxation volume is by how much the defect would swell the crystal at a fixed shape (which the bulk modulus also assumes), and directions are on the conventional cell's three axes.", "known_errors": "Against measurements, the main method's activation energies were 7% off on average (0.23 eV, and at worst 32% too low, for Pt in Pt) for self-diffusion in 9 metals, and 6% off on average (0.22 eV, and at worst 17% too high, for Al in Zr) for 14 solutes in Ni, W, Ti and Zr. Differences between guests in one host were off by 0.28 eV, which is 74% of their mean size, and 10 of the 11 over 0.3 eV had the right sign. That misses our mark for the differences. The barrier wasn't checked apart from the other terms. In tests, a final mesh 1.6 times as dense moved 9 barriers by 0.01 eV on average (0.4% of their size, and 0.03 eV at most), and 21 vacancies' formation energies by 0.03 eV on average (1.4% of their size, and 0.13 eV at most). Cells of twice the size moved 14 barriers by 0.09 eV on average (3.0% of their size, and 0.39 eV at most), and 12 vacancies' formation energies by 0.07 eV on average (2.3% of their size, and 0.29 eV at most). VASP in our DFT code's place moved 7 barriers by 0.01 eV on average (0.3% of their size, and 0.02 eV at most), and 4 vacancies' formation energies by 0.01 eV on average (0.3% of their size, and 0.02 eV at most). The search can miss a lower path or form. Of 53 routes that a test searched again, twice as hard and with other potentials, 4 ended with a saddle or a resting form over 0.1 eV lower, and 2 with one that much higher, by up to 23% of the barrier. Binding energies are less sure in proportion. The denser mesh moved 7 of them by 0.03 eV on average (9% of their size, and 0.06 eV at most), and the larger cells moved 10 by 0.04 eV (10%, and 0.14 eV at most).", "host": {"name": "Hf", "structure": "hexagonal close-packed", "space_group": "P6_3/mmc (194)", "r²SCAN lattice constants, Å": [3.199, 3.199, 5.047], "r²SCAN bulk modulus, GPa": 110, "supercell": "96 sites, at least 12.79 Å from their images"}, "values": {"migration barrier, eV": {"r²SCAN": 1.09, "PBEsol": 0.95, "RPBE": 0.99, "optB86b-vdW": 0.96}, "vacancy's formation energy, eV": {"r²SCAN": 2.52, "PBEsol": 2.35, "RPBE": 2.24, "optB86b-vdW": 2.32}, "activation energy with equilibrium vacancies, eV": {"r²SCAN": 3.6, "PBEsol": 3.3, "RPBE": 3.23, "optB86b-vdW": 3.28}, "binding energy of the lowest pair, eV": {"r²SCAN": 0.01, "PBEsol": 0.0, "RPBE": 0.01, "optB86b-vdW": 0.0}, "activation energy at a fixed concentration of vacancies, eV": {"r²SCAN": 1.08, "PBEsol": 0.94, "RPBE": 0.99, "optB86b-vdW": 0.96}, "r²SCAN binding energy of a pair 5.54 Å apart, eV": 0.01, "the path's highest hop that moves the guest": {"in which": "the guest moves 2.95 Å", "its top over the lowest pair, eV": {"r²SCAN": 0.84, "PBEsol": 0.76, "RPBE": 0.78, "optB86b-vdW": 0.77}}, "directions": "That barrier is for travel in all three dimensions.", "agreement": "r²SCAN, PBEsol, RPBE and optB86b-vdW put the migration barrier from 0.95 to 1.09 eV, a spread of 13% of r²SCAN's value."}, "rates": {"about": "Each is log₁₀ of a rate in s⁻¹, as ν exp(−E/kT) with that functional's energy. ν is 1.8 THz, the frequency in a sine-shaped well of the limiting hop's r²SCAN height, length and mass. That leaves out the entropy and the number of equivalent hops, which can add two or more decades, and an error of 0.1 eV is 0.75 decades at 400 °C.", "one pair's passages over the highest saddle": {"100 °C": {"r²SCAN": -2.4, "PBEsol": -0.5, "RPBE": -1.2, "optB86b-vdW": -0.7}, "400 °C": {"r²SCAN": 4.1, "PBEsol": 5.2, "RPBE": 4.8, "optB86b-vdW": 5.1}, "800 °C": {"r²SCAN": 7.1, "PBEsol": 7.8, "RPBE": 7.6, "optB86b-vdW": 7.8}}, "one guest atom's, with equilibrium vacancies": {"100 °C": {"r²SCAN": -36.4, "PBEsol": -32.3, "RPBE": -31.4, "optB86b-vdW": -32.0}, "400 °C": {"r²SCAN": -14.7, "PBEsol": -12.4, "RPBE": -12.0, "optB86b-vdW": -12.3}, "800 °C": {"r²SCAN": -4.7, "PBEsol": -3.2, "RPBE": -2.9, "optB86b-vdW": -3.1}}}, "the lowest form, in r²SCAN": {"form": "The guest is on a site of Hf, 0.09 Å from its centre. Empty site: Hf (3.0 Å from the guest).", "guest's nearest atoms' distances, Å": {"Hf": [3.12, 3.12, 3.12, 3.18, 3.18, 3.19, 3.19, 3.21, 3.21, 3.24, 3.24]}, "guest's moment, μB": 0.0, "relaxation volume, Å³": -6.9, "atoms around the guest (x y z from it, Å)": "Hf 1.59 -0.92 -2.52; Hf -1.67 -0.95 2.46; Hf -0.01 1.92 2.46; Hf 1.57 -2.77 -0.06; Hf 3.18 0.02 -0.06; Hf -0.03 1.87 -2.59; Hf -1.63 -0.90 -2.59; Hf 1.58 2.80 -0.09; Hf -1.63 -2.76 -0.09; Hf -1.64 2.79 -0.07; Hf -3.24 0.02 -0.07"}, "the highest saddle, in r²SCAN": {"on a hop in which": "an atom of Hf moves 3.05 Å", "that atom's nearest atoms' distances, Å": {"Hf": [2.89, 2.9, 2.97, 2.97, 3.36, 3.38, 3.58, 3.59], "Sc": [3.73]}, "guest's nearest atoms' distances, Å": {"Hf": [3.05, 3.06, 3.16, 3.16, 3.16, 3.23, 3.25, 3.25, 3.25, 3.27, 3.29, 3.73]}, "guest's moment, μB": -0.01, "relaxation volume, Å³": -7.1, "atoms around the guest (x y z from it, Å)": "Hf 0.09 2.04 2.27; Hf 1.78 -0.94 2.31; Hf -1.56 -2.74 -0.14; Hf -3.16 0.03 -0.14; Hf -1.57 -0.90 -2.60; Hf 1.66 -2.77 -0.18; Hf -1.58 2.83 -0.19; Hf 1.62 -0.89 -2.68; Hf 0.04 1.85 -2.68; Hf 3.27 0.05 -0.18; Hf 1.68 2.82 -0.19"}, "path": {"about": "Energies here are r²SCAN's with the quicker settings, over form A, which is the lowest with the final ones. These hops can be repeated without end, and each round advances the guest by 1.6 Å along [0 1 0] on average.", "forms": {"A": {"energy, eV": 0.0, "form": "The guest is on a site of Hf, 0.09 Å from its centre. Empty site: Hf (3.0 Å from the guest)."}, "B": {"energy, eV": 0.09, "form": "The guest is on a site of Hf, 0.09 Å from its centre. Empty site: Hf (5.0 Å from the guest)."}}, "hops": [{"from": "A", "to": "B", "in which": "an atom of Hf moves 3.05 Å", "top, eV": 1.07}, {"from": "B", "to": "A", "in which": "an atom of Hf moves 3.05 Å", "top, eV": 1.07}, {"from": "A", "to": "A", "in which": "the guest moves 2.95 Å", "top, eV": 0.82}]}, "run_times": ["r²SCAN relaxation of the perfect supercell, in our DFT code (96 atoms): 105 s on 16 vCPUs (AMD EPYC).", "r²SCAN single points at the full cutoff, on the fine mesh with a search for lower electronic states, and on the coarse mesh, in our DFT code, 2 runs (95 to 96 atoms): 1,105 to 1,167 s each on 32 vCPUs (AMD EPYC).", "single points in PBEsol, RPBE, optB86b-vdW, in our DFT code, 2 runs (95 to 96 atoms): 333 to 343 s each on 8 vCPUs (AMD EPYC).", "relaxations of a reference crystal or molecule in each functional, in our DFT code, 4 runs (2 atoms): 6 to 14 s each on 8 vCPUs (AMD EPYC).", "a search for forms and paths with the learned potential PET-MAD-S 1.6, which only proposes structures (95 atoms): 407 s on 8 vCPUs (AMD EPYC).", "a stretch of the search for the lowest path, which is many r²SCAN relaxations and elastic bands, in our DFT code (95 atoms): 341 s on one H100.", "r²SCAN single points at the full cutoff, on the fine mesh with a search for lower electronic states, and on the coarse mesh, in our DFT code, 10 runs (95 to 96 atoms): 50 to 140 s each on one H100.", "single points in PBEsol, RPBE, optB86b-vdW, in our DFT code, 2 runs (95 to 96 atoms): 20 to 194 s each on one H100.", "a search for single sites' forms with the learned potential PET-MAD-S 1.6, which only proposes structures, 2 runs (95 to 96 atoms): 44 to 109 s each on 4 vCPUs (AMD EPYC, Intel Xeon).", "r²SCAN relaxations of one site, in our DFT code, 2 runs (95 to 96 atoms): 154 to 364 s each on 8 vCPUs (AMD EPYC, AMD EPYC 9755)."]}